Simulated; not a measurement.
{"formula": "TlUBr4", "space_group": "C2/c", "property": "orbital make-up of the electronic states", "method": {"name": "r²SCAN+U (U = 1 eV on uranium), with Löwdin's projections of the states", "program": "dft", "known_error": "We haven't tested it with a U on an f shell, and without a U another choice of orbitals often changes a share by 10 to 60% of itself, and typically moves a centre by 0.1 eV, or by 0.3 for an early metal's d and 0.7 for a metal's p."}, "notes": ["The DFT code projects the states on free atoms' orbitals, made orthogonal by Löwdin's method, and our own script averages over energy, so counts and shares are approximate.", "A shell's centre is the mean energy of the middle 80% of its filled states, over all its element's atoms, and its marks are the means around their 10% and 90% points. Its count includes its share of the bonds, so a formally empty shell has one too.", "Energies are from the valence-band top, and states are counted down to −12 eV, or −17 for Tl 6s, Tl 6p, U 6d and Br 4p. A shell may have gaps between its marks, so its centre is a mean and needn't be a level. Weight in a distant band can pull a mark far out, and the centre too.", "The U lowers the filled states of the shell that it acts on and raises the empty ones, so these figures depend on its size.", "In reality the 5f states of U are much changed by spin–orbit coupling and by correlation, which are left out, so their figures are only a rough guide.", "The shares of the highest filled and the lowest empty state are means over any states that are degenerate with them. Those within 0.3 eV can differ, since a flatter band nearby can outweigh that state.", "The rest of the states lies in shells that aren't named, such as most elements' outer s, or in no orbital, as between the atoms. Most metals' empty p shells aren't projected on, so their neighbours' counts and shares take in part of that weight.", "The d shell of U is wide enough to take in part of the neighbours' states, so its weight in the filled states can be too high.", "These states are calculated without spin–orbit coupling, which would split Br 4p and Tl 6p, and could mix or swap the make-up of the band edges.", "The remaining notes are on the crystal's structure and ground state.", "The ground state's moments on uranium are the spins alone, without the orbital moments that spin–orbit coupling brings. The real moments on uranium, and their order, may be quite different, or they may vanish.", "The ground state's two gaps alone don't show whether spin–orbit coupling has inverted the bands.", "In our tests on UO₂, CeO₂ and CeF₃, the gap in r²SCAN+U was about 1 to 3 eV too narrow (against the measured gaps in Chen and Kaltsoyannis, J. Phys. Chem. C 126, 11426, 2022; Lukens et al., Chemical Science, 2023; and Itoh et al., Journal of Luminescence, 2009).", "r²SCAN+U can choose the wrong magnetic order, or give one to a crystal that really has none."], "caution": "The crystal's structure or ground state is in some doubt; see the notes after the results.", "structure": {"cell": {"a": 9.739, "b": 14.146, "c": 7.108, "beta": 121.71}, "sites": [["Tl", "4e", 0, 0.1354, 0.25], ["U", "4e", 0, 0.5013, 0.25], ["Br", "8f", 0.098, 0.3358, 0.5681], ["Br", "8f", 0.218, 0.0586, 0.7935]], "relaxed_in": "r²SCAN+U (U = 1 eV on uranium)", "starting_structure": "a calculated one from the Alexandria database"}, "values": {"filled_shells": {"Tl 6s": {"electrons_per_atom": 2.0, "centre_eV": -4.68, "lower_mark_eV": -5.8, "upper_mark_eV": -1.9}, "Tl 6p": {"electrons_per_atom": 0.7, "centre_eV": null, "lower_mark_eV": null, "upper_mark_eV": -2.2}, "U 6d": {"electrons_per_atom": 2.0, "centre_eV": null, "lower_mark_eV": null, "upper_mark_eV": -1.3}, "U 5f": {"electrons_per_atom": 3.0, "centre_eV": -0.68, "lower_mark_eV": -2.6, "upper_mark_eV": -0.3}, "Br 4p": {"electrons_per_atom": 5.3, "centre_eV": -3.05, "lower_mark_eV": -4.4, "upper_mark_eV": -1.9}}, "shares_within_0.3_eV_of_the_valence_band_top_percent": {"U 5f": 58, "U 6d": 24, "Br 4p": 16, "Tl 6s": 1, "Tl 6p": 1, "the rest": 1}, "shares_within_0.3_eV_of_the_conduction_band_bottom_percent": {"U 5f": 68, "U 6d": 17, "Br 4p": 14, "the rest": 1}, "shares_of_the_highest_filled_state_percent": {"U 6d": 62, "Br 4p": 20, "U 5f": 15, "Tl 6s": 1, "the rest": 2}, "shares_of_the_lowest_empty_state_percent": {"U 5f": 88, "Br 4p": 11}, "other_spins_edge_below_the_valence_band_top_eV": 1.44, "other_spins_edge_above_the_conduction_band_bottom_eV": 1.2, "top_and_bottom_have_opposite_spins": false}, "ground_state": {"method": "r²SCAN+U", "program": "dft", "energy_above_hull_meV_per_atom": 80, "magnetic_order": "ferromagnetic", "kind_of_order_is_decided_in_this_method": false}, "notes_on_the_results": {"notes": ["Part of Tl 6p lies far down, among the s bands, which pull its lower mark down to −15.2 eV, and can pull its centre too, which comes out at −5.24 eV, so neither is given as a value.", "Part of U 6d lies far down, among the s bands, which pull its lower mark down to −15.1 eV, and can pull its centre too, which comes out at −4.74 eV, so neither is given as a value.", "The remaining notes are on the crystal's structure and ground state.", "The magnetic order is undecided, since the lowest states are too close to rank with confidence.", "The electrons with a U may settle in several states, and this is the lowest that a search found in this cell."]}, "run_times": {"this_property": ["r²SCAN+U single point with density of states (12 atoms, 5×5×5 k-mesh, 9×9×9 k-mesh for the density of states, spin-polarised): 2.5 min on 16 vCPUs (Intel Xeon)."]}}